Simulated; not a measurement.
{"formula": "SrCu2P4", "space_group": "Fddd", "property": "plasma frequency and Fermi velocity", "method": {"name": "r²SCAN", "program": "The DFT code and BoltzTraP2 26.3.1", "known_error": "In our tests on 28 metals, its plasma frequencies missed the measured ones by 13% in the median and were mostly too high, most of all in the magnets Fe and FeSn, at 1.7 and 2.6 times the measured."}, "notes": ["BoltzTraP2 interpolated the bands from 1080 irreducible k-points. The sums over the Fermi surface are at 300 K, without spin–orbit coupling. The plasma frequency is Drude's, unscreened. All electrons are taken to have one mean free path λ, which isn't calculated. Correlations that make electrons heavier are left out."], "caution": "Some of these results are doubtful; see the notes after them.", "structure": {"origin_choice": 2, "cell": {"a": 5.341, "b": 9.871, "c": 19.217}, "sites": [["Sr", "8a", 0.125, 0.125, 0.125], ["Cu", "16g", 0.125, 0.125, 0.5015], ["P", "32h", 0.0547, 0.3121, 0.5721]], "relaxed_in": "r²SCAN", "starting_structure": "a calculated one, made by putting other elements into a structure from the Materials Project or the Crystallography Open Database and relaxing it with the learned potential PET-OMat"}, "values": {"plasma_frequency_eV": 1.49, "rms_fermi_velocity_1e5_m_per_s": 3.57, "resistivity_times_mean_free_path_1e-16_ohm_m2": 86.9, "lowest_plasma_frequency_eV": 1.34, "highest_plasma_frequency_eV": 1.63, "resistivity_times_mean_free_path_along_best_axis_1e-16_ohm_m2": 80.2, "resistivity_times_mean_free_path_along_worst_axis_1e-16_ohm_m2": 96.6}, "ground_state": {"method": "r²SCAN", "program": "dft", "energy_above_hull_meV_per_atom": 0, "magnetic_order": "none"}, "notes_on_the_results": {"notes": ["The plasma frequency is 1.63 eV along b, 1.49 along c and 1.34 along a, with a root mean square of 1.49. On their own k-mesh, these sums have 0.12 states per eV and atom at the Fermi level.", "The resistivity times λ is 80.2 × 10⁻¹⁶ Ω m² along b, 85.5 along c and 96.6 along a, with a harmonic mean of 86.9.", "In this method it has few carriers, whose number rests on a slight overlap of the bands, so these figures are only rough."]}, "run_times": {"this_property": ["r²SCAN single point with band energies, 7 runs (14 atoms, 160 k-points): from 12 s (bands at 65 k-points) to 38 s (bands at 1,080 k-points) on 16 vCPUs (AMD EPYC), summing to 2.7 min.", "BoltzTraP2, band interpolation and Boltzmann transport, 4 runs (14 atoms, 4 bands): from 3 s (65 irreducible k-points) to 9 s (1,080 irreducible k-points) on 4 vCPUs (AMD EPYC), summing to 18 s.", "Together these used 45 vCPU-minutes."]}}